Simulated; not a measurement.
{"formula": "BaAcCrO4", "space_group": "I4mm", "property": "Bader charges", "method": {"name": "r²SCAN+U (U = 1 eV on Cr), with Bader's analysis of the density", "program": "our DFT code", "known_error": "In our tests on over 100 crystals, our DFT code's and VASP's mean charges of an element differed by 0.01 e in the median, and by about 0.3 e at most, in perchlorates, where our DFT code's match a calculation with all the electrons."}, "notes": ["Sites are numbered by element in the order of the structure's list, and are given only where an element's atoms differ by 0.05 e or more.", "A Bader charge is not an oxidation state: in a salt it's usually smaller, and in an alloy it also counts how the atoms share the space.", "Our own script averages the atoms' charges, and gives any maximum of the density on a bond between two like atoms of a non-metal or metalloid to those atoms.", "The values leave out spin–orbit coupling.", "The remaining notes are on the crystal's structure and ground state.", "In our tests on oxides, the gap in r²SCAN with a U missed measured ones by 0.5 eV on average, and was about as often too wide as too narrow.", "r²SCAN+U can choose the wrong magnetic order, or give one to a crystal that really has none."], "structure": {"cell": {"a": 3.97, "c": 13.023}, "sites": [["Ba", "2a", 0, 0, 0], ["Cr", "2a", 0, 0, 0.3598], ["Ac", "2a", 0, 0, 0.7182], ["O", "2a", 0, 0, 0.2016], ["O", "2a", 0, 0, 0.5209], ["O", "4b", 0, 0.5, 0.3501]], "relaxed_in": "r²SCAN+U (U = 1 eV on Cr)", "starting_structure": "a calculated one from the Alexandria database"}, "values": {"mean_charges_e": {"Ba": 1.52, "Cr": 1.83, "Ac": 2.22, "O": -1.39}, "charges_of_unlike_sites_e": {"O1": -1.42, "O2": -1.42, "O3": -1.36}, "mean_basin_volumes_Å3": {"Ba": 21.7, "Cr": 7.6, "Ac": 21.2, "O": 13.0}}, "ground_state": {"method": "r²SCAN+U", "program": "our DFT code", "energy_above_hull_meV_per_atom": 0, "magnetic_order": "antiferromagnetic"}, "run_times": {"this_property": ["Our DFT code, r²SCAN+U single point with Bader charges (14 atoms, 200 k-points, spin-polarised): 26 s on 16 vCPUs (Intel Xeon)."]}}